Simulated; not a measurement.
{"reaction": "Zr(vinyl)Cl3 → ZrHCl3 + C2H2", "what": "β-Hydride elimination from vinyl in trichloro(vinyl)zirconium, in the gas", "ligands": {"vinyl": "vinyl"}, "about": "Each species is calculated as one uncharged molecule in vacuum, in its lowest form found, whatever its form in a real solid, liquid or vapour. Molecules are chosen to fill series, and some have never been made.", "series": ["β-Hydride elimination from vinyl in M(vinyl)Cl3, in the gas", "β-Hydride elimination from X in ZrCl3X, in the gas", "β-Hydride elimination from vinyl in Zr(vinyl)Z3, in the gas"], "method": {"program": "The DFT code, in Gaussian basis sets, with all electrons and scalar relativity (X2C).", "structures": "Shapes, conformers and spins were searched with the learned potential OrbMol-v2. The lowest few of each spin were then relaxed in PBE0-D3(BJ), which also gave the harmonic vibrations. That used x2c-TZVPPall on C and H, and the energies' basis on other atoms.", "energies": "Single points on those structures, each with a search for lower electronic states, in x2c-TZVPPall (quadruple zeta from K on) with added diffuse functions, and with no counterpoise correction. Open shells are unrestricted, and so is a singlet where that lowers it. Each species has the spin that is lowest in ωB97M-V, which is the main method. ωB97M(2) is a double hybrid.", "CCSD(T)": "On restricted Hartree–Fock orbitals, in x2c-TZVPPall, plus MP2's change on going to x2c-QZVPPall with added diffuse functions. Hf to Hg instead have cc-pwCVTZ-PP and cc-pwCVQZ-PP, with core potentials. The valence is correlated, with any shells just under it, and the rest is frozen. It isn't extrapolated to a complete basis.", "thermal_terms": "An ideal gas at 1 bar, of rigid rotors with PBE0-D3(BJ)'s unscaled harmonic vibrations. The entropy of modes under about 100 cm⁻¹ is damped by Grimme's formula. Only one conformer counts, so entropies and free energies of floppy molecules are rough. All the methods share these terms, and the spin–orbit shift.", "charges_and_bond_orders": "Intrinsic charges and spin populations come from the DFT code's own form of intrinsic atomic orbitals, and bond orders are Wiberg–Mayer indices in similar orbitals.", "spin_orbit_coupling": "Its shift is that of self-consistent two-component PBE0, in a triple-zeta basis with spin–orbit core potentials on heavy atoms. A light degenerate radical has its first-order lowering instead, and a free F, Cl or Br atom has its hydride's shift plus that lowering (an atom's from the DFT code's built-in PBE atom)."}, "check_against_measurements": "This kind of step is unchecked, as the check had no such case. On 16 measured enthalpies of reductive elimination (of H2, CH4, SiH4 or a halogen, mostly from groups 13 and 14), ωB97M-V is off by a mean of 11 kJ/mol (3.7%), and passes the marks that were set beforehand.", "check_of_the_search": "Of 139 random reactions that were searched again, with 2.5 times the effort and other random starts, 0 of 263 species and 2 of 32 saddles came out over 4 kJ/mol lower. The largest fall in a barrier was 41 kJ/mol (13%). The reaction enthalpies moved by a mean of 0.1 kJ/mol (0.04%). That leaves out 1 whose repeat hadn't ended.", "products_less_reactants": {"enthalpy_at_298_K_kJ_per_mol": {"ωB97M-V": 195.8, "PBE0-D3(BJ)": 216.9, "r²SCAN-D4": 212.3, "ωB97M(2)": 195.0, "CCSD(T)": 191.3}, "agreement": "The 5 values agree on its sign. They span 26 kJ/mol, or 13% of ωB97M-V's.", "its_parts_kJ_per_mol": {"ωB97M-V electronic energy": 213.5, "spin–orbit shift": 0.0, "PBE0-D3(BJ) zero-point energy": -19.8, "heating to 298 K": 2.1}, "PBE0-D3(BJ)_entropy_at_298_K_J_per_mol_K": 135, "ωB97M-V_Gibbs_energy_at_1_bar_kJ_per_mol": {"298 K": 156, "500 K": 127, "700 K": 98}, "D3(BJ)_dispersion's_part_of_PBE0's_value_kJ_per_mol": 10.6}, "barrier": {"path": "One step, in the reactant's spin, in which a hydrogen moves from the ligand's β carbon to the centre, through a four-membered ring. No other mechanism was searched, and one may be faster.", "search": "It's the lowest found in 16 tries with the learned potential OrbMol-v2, refined in PBE0-D3(BJ). It was followed downhill to both sides in PBE0-D3(BJ) too.", "check_against_measurements": "This reaction counts as unchecked, as the check had too few cases like it. A check on 9 measured activation energies (of β-hydride elimination from alkyls of B, Al and Ga, and of the decay of SiH4, Si2H6 and GeH4) missed its marks, as only 5 gave a saddle in PBE0. With ωB97M-V added for such saddles, 9 of the same cases give one, and ωB97M-V is off by a mean of 10 kJ/mol (6.3%), and most on Si2H6, whose saddle lies under its products. Its changes between like molecules are 83% off, and too few are clear for a verdict.", "notes": ["In enthalpy the saddle lies below the separate products, so parting those takes more than this barrier."], "from_the_separate_reactants_to_the_saddle_without_tunnelling": {"enthalpy_at_298_K_kJ_per_mol": {"ωB97M-V": 166.0, "PBE0-D3(BJ)": 180.0, "r²SCAN-D4": 176.3, "ωB97M(2)": 166.4, "CCSD(T)": 165.3}, "agreement": "The 5 values agree on its sign. They span 15 kJ/mol, or 9% of ωB97M-V's.", "its_parts_kJ_per_mol": {"ωB97M-V electronic energy": 181.5, "spin–orbit shift": 0.0, "PBE0-D3(BJ) zero-point energy": -15.0, "heating to 298 K": -0.5}, "PBE0-D3(BJ)_entropy_at_298_K_J_per_mol_K": -6, "ωB97M-V_Gibbs_energy_at_1_bar_kJ_per_mol": {"298 K": 168, "500 K": 168, "700 K": 169}, "D3(BJ)_dispersion's_part_of_PBE0's_value_kJ_per_mol": -1.3}, "saddle_in_PBE0-D3(BJ)": {"imaginary_wavenumber_cm⁻¹": 54, "breaking": [{"bond": "C–H", "length_Å": 2.147, "order": 0.09}, {"bond": "Zr–C", "length_Å": 2.589, "order": 0.23}], "forming": [{"bond": "Zr–H", "length_Å": 1.835, "order": 0.74}], "moving_hydrogen's_intrinsic_charge_e": -0.25, "centre's_intrinsic_charge_e": 1.22, "atoms_Å": "Zr 0.000 0.000 0.000; C -1.129 0.675 -2.390; C -0.540 1.631 -1.938; H -1.002 -1.052 -1.121; H -1.686 -0.060 -2.920; H -0.062 2.541 -1.652; Cl 0.156 -1.853 1.407; Cl -1.089 1.640 1.279; Cl 2.214 0.491 -0.604"}}, "rates": {"method": "Transition-state theory for this one path, with no tunnelling or recrossing. It's capped where the step or its reverse would outrun the collisions of hard spheres 5 Å across. It's the forward rate alone, in the high-pressure limit, so a small molecule at a reactor's pressure can be far slower, and a surface far faster. The rates aren't checked against measurements, and an error of 10 kJ/mol changes one 8-fold at 300 °C. The methods share their entropies, whose error can be tenfold too, and isn't in the spread.", "200 °C": {"log10_of_the_rate_per_s": {"ωB97M-V": -5.6, "PBE0-D3(BJ)": -7.1, "r²SCAN-D4": -6.7, "ωB97M(2)": -5.6, "CCSD(T)": -5.5}, "spread_across_methods_in_powers_of_ten": 1.6, "in_ωB97M-V": {"set_by": "the saddle", "ΔH_kJ_per_mol": 167, "log10_of_the_prefactor_of_exp(−ΔH/RT)_per_s": 12.8}}, "300 °C": {"log10_of_the_rate_per_s": {"ωB97M-V": -2.3, "PBE0-D3(BJ)": -3.6, "r²SCAN-D4": -3.2, "ωB97M(2)": -2.3, "CCSD(T)": -2.2}, "spread_across_methods_in_powers_of_ten": 1.3, "in_ωB97M-V": {"set_by": "the saddle", "ΔH_kJ_per_mol": 167, "log10_of_the_prefactor_of_exp(−ΔH/RT)_per_s": 12.9}}, "400 °C": {"log10_of_the_rate_per_s": {"ωB97M-V": 0.1, "PBE0-D3(BJ)": -1.0, "r²SCAN-D4": -0.7, "ωB97M(2)": 0.0, "CCSD(T)": 0.1}, "spread_across_methods_in_powers_of_ten": 1.1, "in_ωB97M-V": {"set_by": "the saddle", "ΔH_kJ_per_mol": 167, "log10_of_the_prefactor_of_exp(−ΔH/RT)_per_s": 13.0}}}, "species": [{"species": "Zr(vinyl)Cl3", "name": "trichloro(vinyl)zirconium", "formula": "C2H3Cl3Zr", "spin": "singlet", "starts_relaxed": {"by the learned potential": 24, "by DFT, until clearly higher": 3}, "in_PBE0-D3(BJ)": {"bonds_to_the_centre": [{"ligand": "vinyl", "count": 1, "distances_Å": {"Zr–C": 2.143}, "bond_order": 0.87, "relaxed_force_constant_N_per_m": 245, "ligand's_intrinsic_charge_e": -0.23}, {"ligand": "Cl", "count": 2, "distances_Å": {"Zr–Cl": 2.342}, "bond_order": 0.99, "relaxed_force_constant_N_per_m": 218, "ligand's_intrinsic_charge_e": -0.36}, {"ligand": "Cl", "count": 1, "distances_Å": {"Zr–Cl": 2.326}, "bond_order": 1.06, "relaxed_force_constant_N_per_m": 238, "ligand's_intrinsic_charge_e": -0.32}], "angles_degrees": {"C–Zr–Cl": [106, 110], "Cl–Zr–Cl": [109, 112]}, "centre's_charge_e": {"intrinsic": 1.27, "Bader": 2.32}, "dipole_moment_D": 3.13, "highest_filled_level_eV": -8.53, "orbital_gap_eV": 6.23, "zero_point_energy_kJ_per_mol": 116.4, "entropy_at_298_K_J_per_mol_K": 410, "strongest_harmonic_infrared_bands_[cm⁻¹,km/mol]": [[374, 26], [410, 113], [421, 123], [580, 72], [970, 34]], "atoms_Å": "Zr 0.000 0.000 0.000; C 1.835 -1.755 0.570; C 0.529 -1.932 0.762; H 2.248 -0.823 0.142; H 2.625 -2.469 0.796; H 0.139 -2.851 1.182; Cl 0.623 0.190 -2.250; Cl -2.316 0.155 0.146; Cl 0.951 1.685 1.320"}}, {"species": "ZrHCl3", "name": "trichlorohydridozirconium", "formula": "HCl3Zr", "spin": "singlet", "starts_relaxed": {"by the learned potential": 16, "by DFT, until clearly higher": 3}, "in_PBE0-D3(BJ)": {"bonds_to_the_centre": [{"ligand": "H", "count": 1, "distances_Å": {"Zr–H": 1.824}, "bond_order": 0.87, "relaxed_force_constant_N_per_m": 175, "ligand's_intrinsic_charge_e": -0.27}, {"ligand": "Cl", "count": 3, "distances_Å": {"Zr–Cl": 2.316}, "bond_order": 1.07, "relaxed_force_constant_N_per_m": 245, "ligand's_intrinsic_charge_e": -0.32}], "angles_degrees": {"Cl–Zr–Cl": [113, 114], "Cl–Zr–H": [105]}, "centre's_charge_e": {"intrinsic": 1.24, "Bader": 2.3}, "dipole_moment_D": 0.15, "highest_filled_level_eV": -9.16, "orbital_gap_eV": 6.48, "zero_point_energy_kJ_per_mol": 25.2, "entropy_at_298_K_J_per_mol_K": 346, "strongest_harmonic_infrared_bands_[cm⁻¹,km/mol]": [[384, 12], [397, 59], [504, 295], [1745, 245]], "atoms_Å": "Zr 0.000 0.000 0.000; H 0.435 -1.769 0.099; Cl 0.145 0.534 -2.249; Cl 1.575 1.089 1.302; Cl -2.151 0.147 0.848"}}, {"species": "C2H2", "name": "acetylene", "formula": "C2H2", "smiles": "C#C", "spin": "singlet"}], "run_times": ["search over shapes, conformers and spins, with the learned potential OrbMol-v2, 3 runs (4 to 9 atoms): 14 to 55 s each on 4 vCPUs (AMD EPYC).", "PBE0-D3(BJ) relaxations and vibrations, in the DFT code, 3 runs (4 to 9 atoms): 8 to 493 s each on 4 vCPUs (AMD EPYC).", "single points in four functionals, with PBE0's charges and bond orders, in the DFT code, 4 runs (4 to 9 atoms): 18 to 181 s each on 4 vCPUs (AMD EPYC, Intel Xeon).", "PBE0 single points without and with spin–orbit coupling, in the DFT code, 4 runs (4 to 9 atoms): 5 to 18 s each on 4 vCPUs (AMD EPYC).", "CCSD(T) in a triple-zeta basis, and MP2 in a quadruple-zeta one, in the DFT code, 2 runs (9 atoms): 78 to 81 s each on 16 vCPUs (AMD EPYC).", "CCSD(T) in a triple-zeta basis, and MP2 in a quadruple-zeta one, in the DFT code (5 atoms): 27 s on 8 vCPUs (AMD EPYC).", "CCSD(T) in a triple-zeta basis, and MP2 in a quadruple-zeta one, in the DFT code (4 atoms): 8 s on 4 vCPUs (AMD EPYC).", "search for the saddle point, with the learned potential OrbMol-v2 (9 atoms): 108 s on 4 vCPUs (AMD EPYC).", "PBE0-D3(BJ) saddle search and vibrations, in the DFT code (9 atoms): 652 s on 4 vCPUs (AMD EPYC)."]}